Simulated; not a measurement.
{"formula": "Ba2GaWO6", "space_group": "R-3m", "property": "band gap and magnetic moments under pressure", "method": {"name": "r²SCAN+U (U = 3 eV on W), from cells of slightly less and more volume with the shape and atoms relaxed, at 0 K", "program": "dft", "known_error": "In our tests of r²SCAN on nine mostly stiff crystals without moments, the gap's dE/d ln V was on average 1.0 eV from the measured one and its dE/dP 7 meV per GPa, though a soft crystal's error per GPa can be many times that, and those tests say nothing of a magnet's slopes."}, "notes": ["The slopes leave out spin–orbit coupling, which can change them.", "The remaining notes are on the crystal's structure and ground state.", "The gap in r²SCAN+U may be too narrow, but a U on Mo or W can also open a gap in a crystal that is really a metal.", "The magnetic orders were compared without spin–orbit coupling, which is strong on W, and can change which is lowest.", "r²SCAN+U can choose the wrong magnetic order, or give one to a crystal that really has none.", "A U can give moments to a compound with one d electron that really has none, as it does the metal SrVO₃, and VO₂, whose ions really pair."], "caution": "Some of these results are doubtful; see the notes after them.", "values": {"gap_slope_with_pressure_meV_per_GPa": 3.6, "gap_slope_with_log_volume_eV": -0.49, "least_direct_gap_slope_with_log_volume_eV": -1.09, "log_moment_slope_with_log_volume": 0.14, "hydrostatic_bulk_modulus_GPa": 136}, "structure": {"cell": {"a": 5.806, "c": 28.214}, "sites": [["Ba", "6c", 0, 0, 0.1278], ["Ba", "6c", 0, 0, 0.2832], ["Ga", "6c", 0, 0, 0.405], ["W", "3a", 0, 0, 0], ["W", "3b", 0, 0, 0.5], ["O", "18h", 0.1534, 0.8466, 0.4565], ["O", "18h", 0.1647, 0.8353, 0.0388]], "relaxed_in": "r²SCAN+U (U = 3 eV on W)", "starting_structure": "a calculated one from the Alexandria database"}, "ground_state": {"method": "r²SCAN+U", "program": "dft", "energy_above_hull_meV_per_atom": 86, "band_gap_eV": 1.26, "band_gap_with_spin_orbit_eV": 1.16, "magnetic_order": "ferromagnetic"}, "notes_on_the_results": {"notes": ["With 2% less and more volume (steps of 0.02 in ln V), and the shape and atoms relaxed, in the same magnetic order, the pressure changes by +2.85 and −2.60 GPa, which is a bulk modulus of 136 GPa. Each 1% of volume changes a by 0.34% and c by 0.32%.", "The r²SCAN+U gap changes by +7 meV when squeezed and by −12 meV when stretched, so dE/d ln V is −0.49 eV and dE/dP is 3.6 meV per GPa. The two sides differ, so that slope is rough.", "The least direct gap changes by +23 meV when squeezed and by −20 meV when stretched, so its dE/d ln V is −1.09 eV and its dE/dP is 8.0 meV per GPa.", "The integral of the spin density's size, which is 0.11 μB per atom, changes by −0.25% when squeezed and by +0.29% when stretched, so d ln m/d ln V is 0.14. The net moment doesn't change.", "A small strain leads to a lower energy, so the structure may be unstable, and these results are for it with its symmetry kept.", "A slope of under 1 eV in the volume is within the method's error, so even its sign is unsure.", "The remaining notes are on the crystal's structure and ground state.", "The lowest calculated mixture of competing phases rests on the fitted energy of W, with which that metal's compounds are usually off by 0.1 eV for each of its atoms, and seldom by over 0.3. Alloys and other metal-rich compounds of W are left out in r²SCAN+U, and one of them might lower the mixture."]}, "run_times": {"this_property": ["r²SCAN+U relaxation in a fixed cell, 5 runs (20 atoms, 196 k-points, spin-polarised): from 18 s (1 step) to 78 s (5 steps) on 16 vCPUs, summing to 3.3 min.", "r²SCAN+U single point with band energies, 3 runs (20 atoms, 196 k-points, spin-polarised): from 13 s to 25 s (both of those: bands at 23 k-points) on 16 vCPUs (Intel Xeon), summing to 57 s.", "Together these used 68 vCPU-minutes."]}}